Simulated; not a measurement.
{"formula": "TiF4", "space_group": "P-1", "property": "infrared spectrum", "method": {"name": "r²SCAN+rVV10, from the harmonic vibrations at Γ and the Born charges, with the response to a field in r²SCAN", "program": "dft", "known_error": "In our tests of r²SCAN on 200 measured infrared and Raman lines of 41 crystals, half of the frequencies were within 1.6% and nine in ten within 7%, soft ones worst, but no intensity was compared with a measurement."}, "notes": ["By symmetry, the optical modes are 15Ag, seen in Raman spectra alone; and 12Au, seen in infrared spectra alone.", "Only a few kinds of bond are examined in naming a mode's motion, so it may also stretch others.", "The lines are at their harmonic, transverse frequencies. Stability away from Γ wasn't calculated. Intensities are areas, averaged over directions and for a mole of the formula as it's written. A relative one has the largest as 100, and is null where symmetry forbids the line. Only the main shares of the kinetic energy are given.", "The remaining notes are on the crystal's structure and ground state.", "The gap of a halide in r²SCAN+rVV10 is typically 25 to 35% too narrow, by our tests."], "caution": "Some of these results are doubtful; see the notes after them.", "values": {"infrared_active_lines": 12, "strongest_line_cm-1": 531, "its_intensity_km_per_mol": 391, "total_intensity_km_per_mol": 1830, "highest_polar_longitudinal_frequency_cm-1": 850, "lines": [{"frequency_cm-1": 89, "symmetry": "Ag", "relative_intensity": null, "raman_active": true, "kinetic_energy": "F 64%, Ti 36%"}, {"frequency_cm-1": 106, "symmetry": "Au", "relative_intensity": 3, "raman_active": false, "kinetic_energy": "F 98%"}, {"frequency_cm-1": 129, "symmetry": "Ag", "relative_intensity": null, "raman_active": true, "kinetic_energy": "F 72%, Ti 28%"}, {"frequency_cm-1": 143, "symmetry": "Au", "relative_intensity": 6, "raman_active": false, "kinetic_energy": "F 91%"}, {"frequency_cm-1": 143, "symmetry": "Ag", "relative_intensity": null, "raman_active": true, "kinetic_energy": "F 91%"}, {"frequency_cm-1": 154, "symmetry": "Au", "relative_intensity": 3, "raman_active": false, "kinetic_energy": "F 95%"}, {"frequency_cm-1": 162, "symmetry": "Ag", "relative_intensity": null, "raman_active": true, "kinetic_energy": "F 95%"}, {"frequency_cm-1": 175, "symmetry": "Ag", "relative_intensity": null, "raman_active": true, "kinetic_energy": "F 85%, Ti 15%"}, {"frequency_cm-1": 195, "symmetry": "Ag", "relative_intensity": null, "raman_active": true, "kinetic_energy": "F 96%"}, {"frequency_cm-1": 216, "symmetry": "Au", "relative_intensity": 55, "raman_active": false, "kinetic_energy": "F 72%, Ti 28%"}, {"frequency_cm-1": 226, "symmetry": "Au", "relative_intensity": 16, "raman_active": false, "kinetic_energy": "F 84%, Ti 16%"}, {"frequency_cm-1": 232, "symmetry": "Ag", "relative_intensity": null, "raman_active": true, "kinetic_energy": "F 72%, Ti 28%"}, {"frequency_cm-1": 271, "symmetry": "Ag", "relative_intensity": null, "raman_active": true, "kinetic_energy": "F 82%, Ti 18%"}, {"frequency_cm-1": 287, "symmetry": "Au", "relative_intensity": 6, "raman_active": false, "kinetic_energy": "F 98%"}, {"frequency_cm-1": 294, "symmetry": "Ag", "relative_intensity": null, "raman_active": true, "kinetic_energy": "F 55%, Ti 45%"}, {"frequency_cm-1": 298, "symmetry": "Au", "relative_intensity": 2, "raman_active": false, "kinetic_energy": "F 98%"}, {"frequency_cm-1": 356, "symmetry": "Au", "relative_intensity": 28, "raman_active": false, "kinetic_energy": "F 83%, Ti 17%"}, {"frequency_cm-1": 362, "symmetry": "Ag", "relative_intensity": null, "raman_active": true, "kinetic_energy": "F 87%"}, {"frequency_cm-1": 379, "symmetry": "Ag", "relative_intensity": null, "raman_active": true, "kinetic_energy": "F 99%", "motion": "stretches Ti–F"}, {"frequency_cm-1": 531, "symmetry": "Au", "relative_intensity": 100, "raman_active": false, "kinetic_energy": "F 72%, Ti 28%", "motion": "stretches Ti–F"}, {"frequency_cm-1": 531, "symmetry": "Ag", "relative_intensity": null, "raman_active": true, "kinetic_energy": "F 94%", "motion": "stretches Ti–F"}, {"frequency_cm-1": 547, "symmetry": "Au", "relative_intensity": 84, "raman_active": false, "kinetic_energy": "F 79%, Ti 21%", "motion": "stretches Ti–F"}, {"frequency_cm-1": 569, "symmetry": "Ag", "relative_intensity": null, "raman_active": true, "kinetic_energy": "F 72%, Ti 28%", "motion": "stretches Ti–F"}, {"frequency_cm-1": 733, "symmetry": "Au", "relative_intensity": 67, "raman_active": false, "kinetic_energy": "F 82%, Ti 18%", "motion": "stretches Ti–F"}, {"frequency_cm-1": 751, "symmetry": "Ag", "relative_intensity": null, "raman_active": true, "kinetic_energy": "F 66%, Ti 34%", "motion": "stretches Ti–F"}, {"frequency_cm-1": 762, "symmetry": "Au", "relative_intensity": 99, "raman_active": false, "kinetic_energy": "F 65%, Ti 35%", "motion": "stretches Ti–F"}, {"frequency_cm-1": 785, "symmetry": "Ag", "relative_intensity": null, "raman_active": true, "kinetic_energy": "F 71%, Ti 29%", "motion": "stretches Ti–F"}]}, "structure": {"cell": {"a": 4.853, "b": 5.368, "c": 5.739, "alpha": 105.66, "beta": 90.09, "gamma": 115.89}, "sites": [["Ti", "2i", 0.2471, 0.493, 0.3168], ["F", "2i", 0.171, 0.7188, 0.6539], ["F", "2i", 0.218, 0.7438, 0.192], ["F", "2i", 0.2835, 0.2518, 0.0626], ["F", "2i", 0.3303, 0.2854, 0.5469]], "relaxed_in": "r²SCAN+rVV10", "starting_structure": "a calculated one from the Alexandria database"}, "ground_state": {"method": "r²SCAN+rVV10", "program": "dft", "energy_above_hull_meV_per_atom": 31, "magnetic_order": "none"}, "notes_on_the_results": {"notes": ["The second strongest line, at 762 cm⁻¹, is 99% as strong as the strongest, so a small error could make them change places.", "The Born charges, as means over directions and each element's atoms, are 3.97 for Ti and −0.99 for F. A line's dipole needn't follow from the mean Born charges, since their principal values run from 3.18 to 4.70 for Ti and from −2.01 to −0.45 for F.", "The remaining notes are on the crystal's structure and ground state.", "The crystal lies 31 meV per atom above another structure of this formula, one from our own calculations in space group P-42_1m.", "Another structure of this formula, one from the Materials Project in space group Pnma, lies 22 meV per atom below the crystal."]}, "run_times": {"this_property": ["r²SCAN+rVV10 finite-difference Γ-point phonons with their ground state (10 atoms, 80 k-points): 1.9 min on 16 vCPUs (Intel Xeon).", "r²SCAN DFPT permittivity and Born charges with their ground state (10 atoms, 80 k-points, further k-points of its own for the field's response): 11 s on 16 vCPUs (Intel Xeon).", "Together these used 33 vCPU-minutes."]}}